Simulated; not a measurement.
{"formula": "BaPb3Te4", "space_group": "Cmmm", "property": "band gap", "method": {"name": "HSE06, without phonons or spin–orbit coupling, but for the values that name the coupling", "program": "dft", "known_error": "In our tests on 56 compounds of Tl, Pb or Bi, HSE06 without spin–orbit coupling missed the measured gap by 0.5 eV on average, and was usually too wide."}, "notes": ["The change that spin–orbit coupling makes to the gap is from HSE06 made self-consistent with it.", "The gap with the coupling is the one to compare with measurement.", "In our tests on 16 gaps under 4 eV, HSE06 with the coupling was 0.2 eV narrower than measured on average, and it can be 1 eV narrower in an ionic crystal.", "Coordinates of k are in the reciprocal axes of the conventional cell.", "The remaining notes are on the crystal's structure and ground state.", "The ground state's two gaps alone don't show whether spin–orbit coupling has inverted the bands."], "values": {"band_gap_eV": 1.49, "gap_type": "direct", "valence_top_at": "Γ", "conduction_bottom_at": "Γ", "least_direct_gap_eV": 1.49, "band_gap_with_spin_orbit_eV": 0.47, "gap_type_with_spin_orbit": "indirect, but nearly direct", "least_direct_gap_with_spin_orbit_eV": 0.49}, "structure": {"cell": {"a": 9.391, "b": 13.263, "c": 4.683}, "sites": [["Ba", "2a", 0, 0, 0], ["Pb", "2b", 0.5, 0, 0], ["Pb", "4f", 0.25, 0.25, 0.5], ["Te", "4h", 0.2627, 0, 0.5], ["Te", "4i", 0, 0.2566, 0]], "relaxed_in": "r²SCAN+rVV10", "starting_structure": "a calculated one, made by putting other elements into a structure from the Materials Project or the Crystallography Open Database and relaxing it with the learned potential PET-OMat"}, "ground_state": {"method": "r²SCAN+rVV10", "program": "dft", "energy_above_hull_meV_per_atom": 29, "band_gap_eV": 1.33, "band_gap_with_spin_orbit_eV": 0.34, "magnetic_order": "none"}, "notes_on_the_results": {"notes": ["The conduction bands are as low at the zone-boundary point k = (0, 1, 0.5), to within 0.01 eV."]}, "run_times": {"this_property": ["HSE06 single point with band energies (8 atoms, 54 k-points, bands at 7 k-points): 24 s on 16 vCPUs (AMD EPYC).", "HSE06 single point with band energies, 2 runs (8 atoms): 11 s (16 k-points, bands at 3 k-points) and 21 s (45 k-points, bands at 8 k-points) on 16 vCPUs.", "HSE06+SOC single point with band energies (8 atoms, 45 k-points, bands at 2 k-points): 79 s on 32 vCPUs (AMD EPYC).", "Together these used 57 vCPU-minutes."]}}